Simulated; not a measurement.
{"formula": "Sc5MgCo4", "space_group": "P4/mmm", "property": "relaxed structure and formation energy", "method": {"name": "r²SCAN", "program": "dft", "known_error": "On magnetic metals in our tests, it missed measured formation enthalpies by 0.08 eV per atom and volumes by 2% on average. Its competing phases and elements may have used any of our builds. Put on one zero, their energies agreed within 0.13 meV per atom in nine of ten, but about one magnetic run in fifty ended in another state."}, "notes": ["A learned potential took the relaxation's first steps, and DFT finished it. No distortion of lower symmetry was looked for, except any that an order of spins or orbitals brings, so the crystal may be unstable against one.", "The hull is built from a list of measured and predicted phases of these elements, in the same method. Most of those were relaxed by a learned potential and then loosely by DFT, which in a few left the potential's cell as it was.", "In our tests the cohesive energies of 22 transition metals missed by 0.4 eV per atom on average, and a compound carries its elements' errors in proportion.", "The states at the Fermi level are averaged over about 0.1 eV.", "A label such as Sc1 counts that element's sites, in the structure's order.", "The formation energy is relative to hcp Sc (ferromagnetic in r²SCAN, unlike the real metal; the moments lower that metal by about 40 meV per Sc atom), hcp Mg and ferromagnetic fcc Co (lower in r²SCAN than its usual form).", "Our list of phases has no other structure of this formula, so none was compared.", "r²SCAN puts the magnetic metals Cr, Fe and Co too low in energy beside many of their compounds, so one that has been made can seem unstable, most of all where that element is among its competing phases. In our tests, the formation energies of CoSb, Co₂P, Zr₂Co, HfCo₂, FeGe, FeSi and Cr₃Si lay about 0.1 to 0.2 eV per atom above measured ones, but those of Pt's alloys with Cr or Fe (CrPt₃, FePt, FePt₃ and Fe₃Pt) lay about as far below.", "r²SCAN can give a metal moments that are too large, or that the real one lacks, and can choose the wrong order."], "values": {"formation_energy_eV_per_atom": -0.27, "energy_above_hull_meV_per_atom": 3, "cohesive_energy_eV_per_atom": 4.35, "band_gap_eV": 0.0, "states_at_fermi_level_per_eV_per_atom": 0.37, "unenhanced_sommerfeld_coefficient_mJ_per_K2_per_mol_of_atoms": 0.87, "density_g_per_cm3": 4.67, "volume_Å3_per_atom": 17.23, "magnetic_order": "ferromagnetic", "kind_of_order_is_decided_in_this_method": true, "net_moment_μB_per_formula_unit": 1.43, "dimensions_of_bonding": 3, "is_polar": false, "nearest_neighbours_Å": {"Sc–Co": 2.66, "Mg–Mg": 3.16}, "neighbours": {"Sc1": "8 Co at 2.73 Å and 6 Sc (2 at 3.13 and 4 at 3.16 Å)", "Sc2": "8 Co (4 at 2.72 and 4 at 2.78 Å) and 6 Sc (1 at 3.11, 1 at 3.13 and 4 at 3.16 Å)", "Sc3": "4 Co at 2.66 Å, 5 Sc (1 at 3.11 and 4 at 3.16 Å) and 4 Mg at 3.29 Å", "Mg": "4 Mg at 3.16 Å and 8 Sc at 3.29 Å [cuboctahedron]", "Co1": "8 Sc (4 at 2.72 and 4 at 2.73 Å) and 6 Co (5 at 3.16 and 1 at 3.20 Å)", "Co2": "8 Sc (4 at 2.66 and 4 at 2.78 Å) and 5 Co (4 at 3.16 and 1 at 3.20 Å)"}, "shortest_distances_of_other_pairs_Å": {"Mg–Co": 3.87}, "lowest_mixture_of_other_formulas": [{"formula": "Sc3MgCo2", "space_group": "P4/mmm", "share_of_atoms": 0.6, "formation_energy_eV_per_atom": -0.259, "structure_is_from": "OQMD"}, {"formula": "ScCo", "space_group": "Pm-3m", "share_of_atoms": 0.4, "formation_energy_eV_per_atom": -0.295, "structure_is_from": "the Materials Project"}], "energy_above_that_mixture_meV_per_atom": 3}, "structure": {"cell": {"a": 3.155, "c": 17.307}, "sites": [["Sc", "1a", 0, 0, 0], ["Sc", "2g", 0, 0, 0.1806], ["Sc", "2g", 0, 0, 0.3601], ["Mg", "1d", 0.5, 0.5, 0.5], ["Co", "2h", 0.5, 0.5, 0.0912], ["Co", "2h", 0.5, 0.5, 0.2761]], "relaxed_in": "r²SCAN", "before_relaxation": {"source": "a calculated one, made by putting other elements into a structure from the Materials Project or the Crystallography Open Database and relaxing it with the learned potential PET-OMat", "space_group": "P4/mmm", "cell": {"a": 3.134, "c": 17.288}, "sites": [["Sc", "1a", 0, 0, 0], ["Sc", "2g", 0, 0, 0.1801], ["Sc", "2g", 0, 0, 0.359], ["Mg", "1d", 0.5, 0.5, 0.5], ["Co", "2h", 0.5, 0.5, 0.0907], ["Co", "2h", 0.5, 0.5, 0.2747]]}}, "notes_on_the_results": {"notes": ["The relaxed crystal is itself among the listed phases, one from OQMD."]}, "run_times": {"relaxation_and_ground_state": ["r²SCAN single point, 2 runs (10 atoms, spin-polarised): 19 s (50 k-points) and 49 s (324 k-points, light settings) on 4 vCPUs (AMD EPYC).", "r²SCAN single point, 3 runs (20 atoms, spin-polarised, light settings): from 2.9 min (196 k-points) to 3.6 min (200 k-points) on 16 vCPUs (AMD EPYC), summing to 9.6 min.", "r²SCAN relaxation, 6 runs (spin-polarised): from 16 s (10 atoms, 256 k-points, 5 steps) to 1.9 min (40 atoms, 72 k-points, 5 steps) on 16 vCPUs (AMD EPYC), summing to 4.0 min.", "r²SCAN single point, 11 runs (10 atoms): from 11 s (324 k-points, light settings) to 64 s (484 k-points, spin-polarised) on 4 vCPUs (AMD EPYC), summing to 5.1 min.", "r²SCAN single point, 18 runs (spin-polarised): from 12 s (20 atoms, 162 k-points, light settings) to 82 s (40 atoms, 128 k-points, light settings) on 16 vCPUs (AMD EPYC), summing to 7.5 min.", "r²SCAN single point with band energies (10 atoms, 484 k-points, bands at 162 k-points, spin-polarised): 20 s on 16 vCPUs (AMD EPYC).", "Together these used 6.1 vCPU-hours."]}}